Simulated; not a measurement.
{"formula": "NiUO4", "space_group": "Imma", "property": "magnetic ground state among collinear orders", "method": {"name": "r²SCAN+U (U = 2.4 eV on Ni and 1 eV on uranium)", "program": "dft", "known_error": "On oxides and halides with a U in our tests, it told rightly whether a magnet has a net moment or is an antiferromagnet in 158 of 184, missed measured ordered moments by 0.3 μB on average, and gave an order to 10 of 11 that really have none."}, "notes": ["The moments are spins alone, and a site's is that within a sphere whose radius is about 0.4 of its atom's shortest bond.", "The values with spin–orbit coupling rest on a further run, with no atom moved and the spins started along c. All the others leave it out.", "In our tests on oxides of divalent Mn or Ni, the gap in r²SCAN with a U was mostly too narrow, by up to 1.8 eV.", "With spin–orbit coupling a gap in r²SCAN+U is usually too narrow, so it needn't be nearer the real one than the gap without."], "caution": "Some of these results are doubtful; see the notes after them.", "values": {"magnetic_order": "antiferromagnetic", "kind_of_order_is_decided_in_this_method": true, "net_moment_μB_per_formula_unit": 0.0, "site_moments_μB": {"Ni": [1.69, -1.69]}, "with_spin_orbit": {"sizes_of_spin_moments_μB": {"Ni": 1.69}}, "without_it_on_the_same_k_points": {"sizes_of_spin_moments_μB": {"Ni": 1.69}}, "list_of_orders": [{"order": "the ground state's order (spins opposed in all of the Ni–Ni pairs at 3.45 Å and half at 4.59 Å)", "energy_meV_per_magnetic_atom": -3.0}, {"order": "spins opposed in half of the Ni–Ni pairs at 3.45 Å and half at 4.59 Å", "energy_meV_per_magnetic_atom": -1.5}, {"order": "spins opposed in none of the Ni–Ni pairs at 3.45 Å and half at 4.59 Å", "energy_meV_per_magnetic_atom": -0.6}, {"order": "parallel spins", "energy_meV_per_magnetic_atom": 0}]}, "structure": {"cell": {"a": 6.489, "b": 6.899, "c": 6.498}, "sites": [["Ni", "4a", 0, 0, 0], ["U", "4e", 0, 0.25, 0.4663], ["O", "8h", 0, 0.0245, 0.6951], ["O", "8i", 0.1975, 0.25, 0.0308]], "relaxed_in": "r²SCAN+U (U = 2.4 eV on Ni and 1 eV on uranium)", "starting_structure": "a calculated one from the Open Quantum Materials Database"}, "ground_state": {"method": "r²SCAN+U", "program": "dft", "energy_above_hull_meV_per_atom": 10}, "notes_on_the_results": {"notes": ["By their coarse meshes of k-points, the list's energies can be several meV off.", "Spins are opposed in all of the Ni–Ni pairs at 3.45 Å and in half at 4.59 Å.", "This is the lowest state found from nine collinear starts. The list's distances and energies, per Ni, are from rougher runs with fewer k-points, on the structure relaxed from parallel spins. With the full k-points, and relaxed only where that promised a gain, this state lies 3.0 meV per Ni below parallel spins. Relaxing this order promised next to no gain, so its structure is the one to which the parallel start relaxed. The list leaves out further states, from +0.7 up."]}}